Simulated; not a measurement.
{"formula": "TaVO4", "space_group": "C2/m", "property": "refractive index and optical absorption", "method": {"name": "r²SCAN+U by independent particles, moved to HSE06's gap, without excitons, local fields, phonons or spin–orbit coupling", "program": "dft", "known_error": "We have no test on magnets, and in our tests on 54 other crystals with direct gaps over 1.2 eV, it missed the refractive index measured below the gap by 3% on average."}, "notes": ["In a magnet one shift for all transitions is crude, and those within an ion's own shell, which colour many such crystals, are missing. Its magnetic order, with its orbitals, has less symmetry than the given structure, and so adds to any difference between polarisations. Domains, or warmth, would average that part out.", "The onsets share the error of HSE06's gap. In our tests on seven magnetic oxides of Ti or V, HSE06's gap was 0.9 to 2.2 eV wider than the measured one.", "The remaining notes are on the crystal's structure and ground state.", "In our tests on oxides, the gap in r²SCAN with a U missed measured ones by 0.5 eV on average, and was about as often too wide as too narrow.", "r²SCAN+U can choose the wrong magnetic order, or give one to a crystal that really has none."], "caution": "The crystal's structure or ground state is in some doubt; see the notes after the results.", "structure": {"cell": {"a": 12.602, "b": 3.835, "c": 6.67, "beta": 107.69}, "sites": [["Ta", "4i", 0.1034, 0, 0.224], ["V", "4i", 0.1994, 0, 0.8089], ["O", "4i", 0.0541, 0, 0.8663], ["O", "4i", 0.1397, 0, 0.5094], ["O", "4i", 0.255, 0, 0.1427], ["O", "4i", 0.3657, 0, 0.7973]], "relaxed_in": "r²SCAN+U (U = 1 eV on V)", "starting_structure": "a calculated one from the Alexandria database"}, "values": {"refractive_index_at_long_wavelengths": 2.04, "electronic_permittivity": 4.18, "refractive_index_at_589_nm": 2.1, "refractive_index_at_589_nm_by_polarisation": {"at 5° from a": 2.04, "at 5° from b": 2.08, "perpendicular to the ab plane": 2.18}, "birefringence_at_long_wavelengths": 0.116, "birefringence_at_589_nm": 0.135, "abbe_number": 23, "onset_of_direct_absorption_at_1_per_μm_eV": 3.17, "onset_above_band_gap_eV": 0.04, "onset_of_direct_absorption_at_10_per_μm_eV": 4.8, "direct_absorption_at_589_nm_per_μm": 0, "efficiency_of_an_ideal_solar_cell_0.5_μm_thick_by_direct_absorption_percent": 2.4}, "ground_state": {"method": "r²SCAN+U", "program": "dft", "energy_above_hull_meV_per_atom": 19, "magnetic_order": "antiferromagnetic", "kind_of_order_is_decided_in_this_method": false}, "notes_on_the_results": {"notes": ["Every transition is moved up by 1.50 eV, which makes the least direct gap 3.16 eV, as in HSE06. The band gap in HSE06 is 3.13 eV, and without phonons nothing is absorbed between the two.", "The transition across r²SCAN+U's least direct gap is weak: its Kane energy 2|p|²/m is 0.02 eV, as a mean over polarisations. No transition at that point up to 3.0 eV higher has a mean Kane energy of 1 eV.", "Some polarisation reaches 1 per μm at 3.16 eV, and at 3.26 eV all of them do, a spread of 0.10 eV. The first polarisation lies at 21° from c and the last at 40° from a, 80° apart.", "Up to 10 eV, the mean ε₂, smoothed, has peaks of 0.80 at 3.4 eV, 1.9 at 5.6 eV and 6.2 at 7.8 eV.", "Sunlight (AM1.5G) offers 1.2 mA/cm² above the band gap of 3.13 eV, of which a film 500 nm thick on a mirror, with no reflection at its front, absorbs 0.9. With only the radiative loss of a perfect absorber with that gap, a film's efficiency would be 2.4%.", "The remaining notes are on the crystal's structure and ground state.", "The crystal lies 19 meV per atom above another structure of this formula, one from the Materials Project in space group I4_1md."]}, "run_times": {"this_property": ["HSE06 single point with band energies (24 atoms, 24 k-points, bands at 6 k-points, spin-polarised): 70 s on 16 vCPUs (AMD EPYC).", "r²SCAN+U single point with independent-particle optics, 2 runs (24 atoms, 144 k-points, spin-polarised): 53 s (1 k-point for the optics, 74 empty bands) and 36 min (108 empty bands) on 16 vCPUs (AMD EPYC).", "Together these used 10 vCPU-hours."]}}